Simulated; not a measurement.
{"formula": "Na2NbReO6", "space_group": "P2_1/c", "property": "relaxed structure and formation energy", "method": {"name": "r²SCAN", "program": "dft", "known_error": "On oxides and halides in our tests, it missed measured formation enthalpies by 0.07 eV per atom and volumes by 1% on average. Its competing phases and elements may have used any of our builds. Put on one zero, their energies agreed within 0.13 meV per atom in nine of ten, but about one magnetic run in fifty ended in another state."}, "notes": ["A learned potential took the relaxation's first steps, and DFT finished it. No distortion of lower symmetry was looked for, except any that an order of spins or orbitals brings, so the crystal may be unstable against one.", "The values with spin–orbit coupling rest on a further run, with no atom moved and the spins started along c. All the others leave it out.", "The hull is built from a list of measured and predicted phases of these elements, in the same method. Most of those were relaxed by a learned potential and then loosely by DFT, which in a few left the potential's cell as it was.", "In our tests the cohesive energies of 22 transition metals missed by 0.4 eV per atom on average, and a compound carries its elements' errors in proportion.", "The states at the Fermi level are averaged over about 0.1 eV.", "A label such as O1 counts that element's sites, in the structure's order.", "The formation energy is relative to bcc Na, bcc Nb, hcp Re and O₂ molecules.", "Our list of phases has no other structure of this formula, so none was compared.", "Without a U, r²SCAN can turn an insulating oxide or halide with moments into a metal.", "The magnetic orders were compared without spin–orbit coupling, which is strong on Re, and can change which is lowest.", "r²SCAN can give a metal moments that are too large, or that the real one lacks, and can choose the wrong order."], "values": {"formation_energy_eV_per_atom": -2.29, "energy_above_hull_meV_per_atom": 16, "cohesive_energy_eV_per_atom": 5.61, "band_gap_eV": 0.0, "states_at_fermi_level_per_eV_per_atom": 0.2, "unenhanced_sommerfeld_coefficient_mJ_per_K2_per_mol_of_atoms": 0.48, "density_g_per_cm3": 6.07, "volume_Å3_per_atom": 11.52, "magnetic_order": "antiferromagnetic", "kind_of_order_is_decided_in_this_method": true, "net_moment_μB_per_formula_unit": 0.0, "formation_energy_with_spin_orbit_eV_per_atom": -2.287, "band_gap_with_spin_orbit_eV": 0.0, "states_at_fermi_level_with_spin_orbit_per_eV_per_atom": 0.24, "dimensions_of_bonding": 3, "is_polar": false, "nearest_neighbours_Å": {"Re–O": 1.93, "Nb–O": 1.98, "Na–O": 2.46}, "neighbours": {"Na": "10 O at 2.46 to 2.98 Å [2 more O at 3.11 Å]", "Nb": "6 O (4 at 1.98 and 2 at 1.99 Å) [NbO₆ octahedron]", "Re": "6 O at 1.93 Å [ReO₆ octahedron]", "O1": "1 Re at 1.93 Å, 1 Nb at 1.98 Å (Re–O–Nb 164°) and 4 Na at 2.47 to 2.98 Å", "O2": "1 Re at 1.93 Å, 1 Nb at 1.98 Å (Re–O–Nb 161°) and 3 Na (1 at 2.46, 1 at 2.66 and 1 at 2.75 Å)", "O3": "1 Re at 1.93 Å, 1 Nb at 1.99 Å (Re–O–Nb 161°) and 3 Na (1 at 2.46, 1 at 2.65 and 1 at 2.75 Å)"}, "shortest_distances_of_other_pairs_Å": {"Na–Nb": 3.27, "Na–Re": 3.27, "Na–Na": 3.85, "Nb–Re": 3.86}, "lowest_mixture_of_other_formulas": [{"formula": "NaNbO3", "space_group": "R3c", "share_of_atoms": 0.5, "formation_energy_eV_per_atom": -2.741, "structure_is_from": "the Materials Project"}, {"formula": "NaReO4", "space_group": "I4_1/a", "share_of_atoms": 0.36, "formation_energy_eV_per_atom": -1.983, "structure_is_from": "the Materials Project"}, {"formula": "Na2ReO3", "space_group": "P6_3/mcm", "share_of_atoms": 0.12, "formation_energy_eV_per_atom": -1.847, "structure_is_from": "the Materials Project"}, {"formula": "Re", "share_of_atoms": 0.02}], "energy_above_that_mixture_meV_per_atom": 16}, "structure": {"cell": {"a": 5.44, "b": 5.466, "c": 9.465, "beta": 125.08}, "sites": [["Na", "4e", 0.2507, 0.018, 0.7499], ["Nb", "2a", 0, 0, 0], ["Re", "2d", 0.5, 0, 0.5], ["O", "4e", 0.2057, 0.0079, 0.2538], ["O", "4e", 0.2428, 0.7114, 0.0242], ["O", "4e", 0.3135, 0.219, 0.0242]], "relaxed_in": "r²SCAN", "before_relaxation": {"source": "a calculated one from the Open Quantum Materials Database", "space_group": "P2_1/c", "cell": {"a": 5.443, "b": 5.493, "c": 9.471, "beta": 125.07}, "sites": [["Na", "4e", 0.2546, 0.0229, 0.7503], ["Nb", "2a", 0, 0, 0], ["Re", "2d", 0.5, 0, 0.5], ["O", "4e", 0.1971, 0.0092, 0.255], ["O", "4e", 0.2489, 0.7107, 0.0292], ["O", "4e", 0.3204, 0.2199, 0.0295]]}}, "notes_on_the_results": {"notes": ["Through its 10 O, Na shares faces with 2 Na, 2 Nb and 2 Re, edges with 4 Na, 2 Nb and 2 Re, and corners with 8 Na. Through its 6 O, Nb shares faces with 4 Na, edges with 4 Na, and corners with 6 Re. Through its 6 O, Re shares faces with 4 Na, edges with 4 Na, and corners with 6 Nb.", "Its electrons could fill whole bands, but these overlap the next by at least 0.71 eV."]}, "run_times": {"relaxation_and_ground_state": ["The learned potential PET-MAD, first guess at the structure, which DFT may not use (20 atoms): 15 s on 4 vCPUs (Intel Xeon).", "r²SCAN single point, 3 runs (20 atoms): from 17 s (90 k-points, light settings) to 26 s (36 k-points, spin-polarised) on 4 vCPUs (Intel Xeon), summing to 63 s.", "r²SCAN single point, 20 runs (spin-polarised): from 6 s (20 atoms, 96 k-points, light settings) to 4.8 min (40 atoms, 224 k-points) on 16 vCPUs, summing to 14 min.", "r²SCAN relaxation, 7 runs (spin-polarised): from 67 s (20 atoms, 392 k-points, 6 steps) to 2.2 min (40 atoms, 96 k-points, 6 steps) on 16 vCPUs, summing to 12 min.", "r²SCAN single point with band energies (40 atoms, 224 k-points, bands at 134 k-points, spin-polarised): 2.9 min on 16 vCPUs (Intel Xeon).", "r²SCAN single point with density of states (40 atoms, 48 k-points, 384-point k-mesh for the density of states, spin-polarised): 2.1 min on 16 vCPUs (Intel Xeon).", "r²SCAN+SOC single point with density of states (40 atoms, 48 k-points, 384-point k-mesh for the density of states): 2.4 min on 16 vCPUs (Intel Xeon).", "Together these used 8.8 vCPU-hours."]}}